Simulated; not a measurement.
{"formula": "ZrP2O7", "space_group": "Pnnm", "property": "point defect", "of": {"defect": "Nb on Zr's site"}, "method": {"name": "r²SCAN supercell at one k-point, searched from several starting structures in PBEsol, relaxed in VASP, given its energies by single points in our DFT code, corrected for its size, and set against HSE06's band edges", "program": "VASP 6.6.1 for the supercells' structures, with our DFT code for their energies, our DFT code for the band edges and the permittivity, and pydefect 0.10.1 for the correction", "known_error": "Twenty donors' levels were 0.15 eV from measured ones on average, but the seven deeper than 0.1 eV were 0.4 off and the worst 1.4; formation energies were 0.5 eV off for Schottky and Frenkel pairs, nearly all in halides, and a like calculation of neutral oxygen vacancies was 0.8 eV off. All those tests but the oxygen vacancies' had VASP's energies for the supercells, and not our DFT code's. The cells weren't relaxed again in our DFT code, which would usually change the energies only slightly. A capture's relaxation and emission peak are more sensitive to that."}, "notes": ["Charges from +1 to −3 were calculated, in a supercell of 80 atoms whose images lie 10.9 Å apart. There, at one mean-value k-point, away from Γ, VASP relaxed 24 defect structures with PBEsol, and then, with r²SCAN, the best at each charge that the defect held. A relaxation stops, often at its first step in the second functional, once it is predicted to gain under 4 meV more in the first or 8 meV in the second, and that gain is counted. One that runs out of steps may have up to 50 meV left. The size correction (after Kumagai and Oba) uses a static permittivity of 7.8 to 8.3 by axis.", "Where Nb has a partly filled d or f shell, its levels are less sure, since r²SCAN misplaces such a shell.", "The remaining notes are on the crystal's structure and ground state.", "A real form can lie above another if it is made at high pressure or temperature. DFT can also misrank two forms, as r²SCAN puts rutile above anatase, and hcp Co above bcc.", "The gap in r²SCAN is typically 20 to 30% too narrow, by our tests."], "caution": "Some of these results are doubtful; see the notes after them.", "values": {"host_band_gap_eV": 6.07, "stable_charges": [1, 0, -1], "transition_levels": [{"charges": "+1/0", "above_valence_band_eV": 3.91, "below_conduction_band_eV": 2.16}, {"charges": "0/-1", "above_valence_band_eV": 5.15, "below_conduction_band_eV": 0.92}], "formation_energy_with_fermi_level_at_valence_band_top_eV": {"+1": -3.34, "0": 0.57, "-1": 5.72, "-2": 12.29}, "formation_energy_with_fermi_level_in_mid_gap_eV": -0.3, "growth_for_these_energies": {"favours_the_defect": "most", "chemical_potentials_from_elements_at_0_K_eV": {"Nb": -3.75, "Zr": -6.81}, "in_equilibrium_with": ["elemental P", "solid ZrP₄O₁₂ from the Materials Project", "solid ZrNb(PO₄)₃ from the Materials Project"]}, "unpaired_electrons": {"+1": 0, "0": 1, "-1": 2}, "capture_of_a_carrier": {"charge_before": 0, "captures": "hole", "zero_phonon_line_eV": 3.91, "relaxation_energy_eV": 1.15, "mean_phonon_energy_meV": 111, "huang_rhys_factor": null, "classical_barrier_to_nonradiative_capture_eV": 1.66, "emission_peak_if_radiative_eV": 2.76, "emission_width_at_300_K_eV": 0.85}}, "structure": {"cell": {"a": 6.797, "b": 8.482, "c": 5.442}, "sites": [["Zr", "2a", 0, 0, 0], ["P", "4g", 0.1889, 0.3932, 0], ["O", "2c", 0, 0.5, 0], ["O", "4g", 0.1189, 0.2242, 0], ["O", "8h", 0.198, 0.933, 0.2691]], "relaxed_in": "r²SCAN", "starting_structure": "a measured one from the Crystallography Open Database"}, "ground_state": {"method": "r²SCAN", "program": "our DFT code", "energy_above_hull_meV_per_atom": 19, "magnetic_order": "none"}, "notes_on_the_results": {"notes": ["The perfect crystal gains by a distortion that a defect or a carrier set off in another calculation, so it is probably unstable at 0 K, and these numbers are for the undistorted form.", "Aligned by the mean electrostatic potential, HSE06's valence-band top lies 0.82 eV below r²SCAN's, and its conduction-band bottom 0.35 eV above r²SCAN's, whose gap is 4.90 eV with the supercell's settings. Unless it is said below, a deep level stays put while those edges move, so its depth changes by that edge's shift.", "The formation energies and levels are from single points in our DFT code with r²SCAN, at the same k-point, on the structures that VASP relaxed: the perfect cell's and the defect's at charges of +1, 0, −1, −2 and −3. The elements' energies are our DFT code's too, as the chemical potentials are. The structures, the spins, the orbitals that decide which states count and the relaxation that follows a capture are VASP's. So are r²SCAN's own gap and band edges above, and the energy by which the perfect crystal traps a carrier, which therefore compares only roughly with the energies here.", "At a charge of +1, it has 6 O at 1.99 Å, where Zr had 6 O at 2.07 Å. At a charge of 0, with one unpaired electron and 89% of the atoms' spin on one Nb, it has 6 O at 2.01 to 2.10 Å, where Zr had 6 O at 2.07 Å. At a charge of −1, with two unpaired electrons and 94% of the atoms' spin on one Nb, it has 6 O at 2.12 to 2.16 Å, where Zr had 6 O at 2.07 Å.", "At a charge of 0 the defect can capture a hole from the valence-band top, which frees 3.91 eV. The atoms then move, by 4.9 amu^½ Å in mass-weighted distance, and give 1.15 eV to phonons, so the emission peaks at 2.76 eV. Of that relaxation, 0.44 eV is the correction for the cell's size, mostly for the ions' polarisation beyond it. The motion and its forces are only those within the cell. By the forces that set off that motion, the phonons' mean energy is 111 meV, and so the Huang–Rhys factor is 10. That makes the band 0.84 eV wide at half its height in the cold, and 0.85 eV at 300 K. The two states' parabolas cross 1.7 eV up, which is the classical barrier to capture without light. Any error in HSE06's gap passes into these energies. Stiff modes rule the phonons' mean energy, and far softer ones the atoms' motion, so that Huang–Rhys factor can't be trusted. This isn't the light of a transition within Nb's own d or f shells, which wasn't calculated. The hole is taken from its band's edge, though by this method it first traps itself in this crystal, by 0.89 eV, which would lower the zero-phonon line by as much. In our tests in GaN, this method's emission peaks were 0.15 to 0.9 eV too low.", "With the Fermi level at the valence-band top, the formation energy is 20.32 eV at a charge of −3. By these runs that charge is never stable, and in a larger cell the defect may not keep it.", "O₂ is taken as no richer than at 1000 K and 1 bar, and all else is at 0 K. With the Fermi level less than 3.34 eV above the valence-band top, or less than 0.35 eV below the conduction-band bottom, its energy is below zero, so it would form until it had pushed the Fermi level back.", "At a charge of −2, where it isn't stable, the last carriers may be the band's own, which only so small a cell holds near the defect. By this method, the last electron at a charge of −1 is bound hardly more deeply, if at all, than one that traps itself in the perfect crystal, which gains 0.84 eV with its self-interaction avoided. So it may belong or pass to the host, and that charge may not be stable. Each charge's spin was chosen at a k-point that splits degenerate levels, and in PBEsol unless another came close there, so a higher one may be the true one. Only the nearest neighbours are listed, so longer bonds may be left out. HSE06 often makes so wide a gap too narrow, by a few tenths of an eV or, in the widest, by over 2 eV, so levels may lie further from one edge or both than is given, and one just inside the true gap may be missed. The edges' error also passes into the formation energies of charged states, and of those with a shallow or localised carrier.", "The remaining notes are on the crystal's structure and ground state.", "Its volume ends 6% larger than in the measured structure from which it began, which is beyond the usual error.", "The crystal lies 19 meV per atom above another structure of this formula, one built by analogy with a form of HfP₂O₇, in space group P2_1/c."]}, "run_times": {"this_property": ["Our DFT code, r²SCAN single point (20 atoms, 36 k-points): 9 s on 4 vCPUs (Intel Xeon).", "Our DFT code, HSE06 single point with band energies (20 atoms, 24 k-points, bands at 3 k-points): 65 s on 16 vCPUs (Intel Xeon).", "Our DFT code, r²SCAN single point with band energies (20 atoms, 90 k-points, bands at 4 k-points): 20 s on 4 vCPUs (Intel Xeon).", "Our DFT code, r²SCAN DFPT Γ-point phonons, permittivity and Born charges with their ground state (20 atoms, 36 k-points, further k-points of its own for the field's response): 35 s on 16 vCPUs (AMD EPYC).", "pydefect, finite-size charge corrections, 28 runs: 2 to 4 s each on 4 vCPUs (AMD EPYC), summing to 79 s.", "Our DFT code, r²SCAN single point, 6 runs (80 atoms, 1 k-point): from 73 s (charged cell) to 3.3 min (spin-polarised, charged cell) on 4 vCPUs (Intel Xeon), summing to 12 min.", "Its runs, timed or not, include those on the perfect crystal, and any on an element, but not those behind its hull of competing phases."]}}